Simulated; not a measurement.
{"formula": "Rb2NaPdF6", "space_group": "I4/mmm", "property": "magnetic ordering temperature, exchange couplings and magnons", "method": {"name": "r²SCAN fit to collinear orders' energies, with a classical Monte Carlo", "program": "The DFT code and UppASD 6.0.2", "known_error": "On insulators in our tests, it came within a quarter of the measured ordering temperature for 8 of 17, and was mostly too high."}, "notes": ["These values belong to the calculated collinear order, which may well not be the real one, and another order would have others.", "The couplings are from the energies of collinear orders, with the relaxed crystal held. 14 runs were made, in cells of up to 40 atoms. The k-meshes have 32 to 72 points.", "The magnons are from linear spin-wave theory without anisotropy.", "The Curie–Weiss temperature is much rougher than an ordering temperature, and can have the wrong sign where couplings compete.", "A coupling's neighbours are the number of such pairs that an atom of its first site has, on average.", "With the same couplings, quantum spins S would have mean-field and Curie–Weiss temperatures (S + 1)/S times as large as these classical ones.", "The remaining notes are on the crystal's structure and ground state.", "r²SCAN can choose the wrong magnetic order, or give one to a crystal that really has none."], "caution": "Some of these results are doubtful; see the notes after them.", "values": {"neel_temperature_K": 1.1, "mean_field_temperature_K": 1.8, "curie_weiss_temperature_K": -3.9, "model_keeps_the_order": true, "magnon_bandwidth_meV": 1.2, "fastest_magnon_speed_km_per_s": 0.53, "slowest_magnon_speed_km_per_s": 0.37, "mean_spins_with_what_they_induce_μB": {"Pd": 1.0}, "chief_couplings": [{"pair": "Pd–Pd", "distance_Å": 5.96, "neighbours": 4, "spins": "parallel", "J_meV": -0.02}, {"pair": "Pd–Pd", "distance_Å": 6.09, "neighbours": 8, "spins": "opposed", "J_meV": -0.09}, {"pair": "Pd–Pd", "distance_Å": 8.42, "neighbours": 4, "spins": "parallel", "J_meV": 0.0}, {"pair": "Pd–Pd", "distance_Å": 8.81, "neighbours": 2, "spins": "parallel", "J_meV": -0.08}]}, "measured": ["Measured on Rb2NaPdF6 (Fm-3m): Curie-Weiss temperature -10 K."], "structure": {"cell": {"a": 5.956, "c": 8.809}, "sites": [["Rb", "4d", 0, 0.5, 0.25], ["Na", "2a", 0, 0, 0], ["Pd", "2b", 0, 0, 0.5], ["F", "4e", 0, 0, 0.2527], ["F", "8h", 0.2669, 0.2669, 0]], "relaxed_in": "r²SCAN", "starting_structure": "a calculated one from the Materials Project"}, "ground_state": {"method": "r²SCAN", "program": "dft", "energy_above_hull_meV_per_atom": 0, "magnetic_order": "antiferromagnetic", "kind_of_order_is_decided_in_this_method": false}, "notes_on_the_results": {"notes": ["They are fitted to E = −Σ J e·e over pairs of unit vectors, so a positive J favours parallel spins. There are 4 couplings, out to 8.8 Å, which take in those of longer bonds. The fit misses the energies by 0.01 meV per spin, where those energies span 0.73 meV per spin.", "All of one atom's couplings add up to: Pd +0.46 meV. In such a sum each counts as positive where it favours this order. In the model, parallel spins lie 0.73 meV per spin above this order, with the structure held.", "In the model this order is stable against every small turn, so no spiral, canting or other order lies lower.", "Couplings that oppose this order cancel 37% of those that favour it. The Monte Carlo's figure is sensitive to errors in that share.", "The remaining notes are on the crystal's structure and ground state.", "Learned potentials relaxed some other structures of this formula and put them higher, and DFT didn't calculate them, so one may still be lower.", "The magnetic order is undecided, since the lowest states are too close to rank with confidence.", "Without a U, the gap in r²SCAN of a compound with moments on an open d shell can be several times too narrow."]}, "run_times": {"this_property": ["r²SCAN single point, 2 runs (20 atoms, 64 k-points, spin-polarised): 17 to 19 s each on 4 vCPUs (Intel Xeon).", "r²SCAN single point, 12 runs (spin-polarised): from 11 s (20 atoms, 64 k-points) to 24 s (40 atoms, 36 k-points) on 16 vCPUs, summing to 3.0 min.", "UppASD, classical Heisenberg Monte Carlo temperature scan with the model's ground state and spin waves (2 spins and 18 couplings per cell, supercells of some thousands of spins): 20 s on 16 vCPUs (Intel Xeon).", "Together these used 57 vCPU-minutes."]}}